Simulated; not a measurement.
{"material": "amorphous SiO₂/largely crystalline HfO₂ with an oxide layer of 50% Ce and 50% Li", "family": "dipole layers between amorphous silica and largely crystalline hafnia", "design": {"dopant": "Li", "codopant": "Ce", "share": 50}, "added_cations_1e14_per_cm2": {"Ce": 3.63, "Li": 3.63}, "method": "Learned potentials made this structure. NEP89 quenched the two films, and PET-MAD relaxed them, and then, with every mass set to 25 u, melted the middle of the stack at 5000 K, held it at 3200 K for 4.5 ps, cooled it to 1400 K in 9 ps and then to 100 K, and relaxed it. r²SCAN at 500 eV (PAW, Γ point, dipole correction) then relaxed it for up to 12 steps, towards 0.12 eV/Å. Atoms tagged 0 stayed where the potentials put them, and those tagged 2 moved as one body. The undoped stacks' and crystalline oxides' values were calculated beforehand in the DFT code, with the same PAW files. A threshold shift is the vacuum step of a blank, which is the same stack with a layer of HfO₂, less this stack's.", "check_against_measurements": "This method missed its check: for six elements, differences between mean shifts were 0.32 V off, where 0.25 was allowed and predicting no change gives 0.44. That supports a large change's direction, and not its size. The other quantities are unchecked. No measured shift was compared for Ce. No measured shift was compared for Li.", "limits": "There is no silicon channel, gate metal or fixed charge, and the layer was put at the interface by hand. The potentials have no explicit long-range electrostatics. PET-MAD's energies favour large dipoles more than r²SCAN's do, so it probably exaggerates differences between layers. The slab's free faces can set its gap. The melt's height is fixed by an assumed volume for each oxide, which the added thickness mostly repeats.", "note": "This is one small glass. Its step scatters from glass to glass by 0.6 to 1.2 V, depending on the layer, so only the mean of many is a prediction. A state's shares are as the DFT code divides it among the atoms, and another division would give other shares.", "zero_of_the_shifts": "The blank only adds HfO₂ to HfO₂, which should shift nothing, yet its vacuum step lies 0.26 ± 0.05 V from that of the stack with no layer, for an unknown cause. So the zero of these shifts is unsure by about that much, and those from the blank were mostly more negative than the measured ones.", "threshold_shift_of_all_cells_V": {"mean": -0.729, "standard_error": 0.064, "cells": 121, "mean_from_the_stack_with_no_layer": -0.467}, "r2SCAN": {"vacuum_step_hafnia_less_silica_eV": -0.629, "slab_gap_eV": 1.294, "highest_filled_state_shares": {"Si": 0.0, "O": 0.96, "Hf": 0.04, "Li": 0.0, "Ce": 0.0}, "lowest_empty_state_shares": {"Si": 0.0, "O": 0.04, "Hf": 0.0, "Li": 0.0, "Ce": 0.96}, "threshold_shift_V": -1.393, "largest_force_left_eV_per_angstrom": 0.568, "dopants": {"Ce": {"effective_coordination_number": 5.4, "oxygen_bond_angstrom": 2.27, "share_of_its_oxygens_on_Si": 0.46, "share_of_its_oxygens_on_Hf": 0.71}, "Li": {"effective_coordination_number": 3.04, "oxygen_bond_angstrom": 1.994, "share_of_its_oxygens_on_Si": 0.69, "share_of_its_oxygens_on_Hf": 0.46}}, "Si_O_Si_bridges": 41, "oxygens_on_one_Si": 14, "O_O_bonds": 0}, "structure_from_the_learned_potentials": {"cell_angstrom": [10.5, 10.5, 28.0], "elements": "Si O O Si O O Si O O O O O O O O O O O Si Si O Si O O O O Si Si O O Si O O Si Si O Si O Si Si O O O O Si Si O O O O O O O Si Si O O O Si Si Si O O Si O O O Si O O O Si O Hf Hf O Hf O O O Hf O O Hf O O O O O O Hf Hf Hf O O O O Hf O Hf Hf O O Hf Hf O O Hf O Hf Hf O Hf O Hf O Hf O O O O O Hf O O Hf O O O Hf O O O O O O O O O O O Hf O Hf O Li Ce O Ce Ce Li Li O O Ce O O O Li O O O", "tags": "110110010111001001101111011001000100010100000111100100100011011010001010111222122112212221121211222211121221122221121111221122121121211221221112111111111111111111", "positions_angstrom": [[5.416, 9.757, 10.601], [3.354, 6.453, 9.74], [6.627, 9.704, 5.191], [8.634, 3.584, 11.047], [6.437, 6.434, 12.992], [6.718, 4.893, 7.385], [4.509, 2.993, 8.098], [5.863, 2.958, 9.006], [7.6, 8.615, 7.483], [9.63, 7.434, 12.309], [3.885, 6.867, 12.347], [6.59, 10.012, 9.51], [5.556, 5.339, 5.048], [1.045, 4.351, 5.709], [0.837, 0.754, 9.107], [8.348, 3.036, 8.048], [1.243, 9.675, 5.322], [7.763, 4.527, 9.961], [2.33, 3.199, 12.009], [0.204, 8.68, 6.098], [1.424, 6.089, 11.567], [9.282, 8.624, 11.317], [2.953, 2.957, 15.228], [0.17, 9.038, 10.457], [4.457, 6.346, 7.167], [8.503, 9.874, 11.984], [3.012, 5.976, 11.298], [7.862, 9.688, 6.268], [9.864, 2.401, 6.011], [1.842, 2.691, 10.546], [4.021, 10.445, 8.208], [7.293, 3.114, 5.6], [2.915, 6.08, 5.075], [0.695, 2.335, 9.486], [3.371, 5.82, 8.23], [4.822, 3.277, 6.519], [7.117, 3.914, 8.629], [9.779, 2.661, 10.222], [1.555, 5.878, 5.964], [5.328, 7.576, 12.591], [3.652, 4.265, 8.648], [3.831, 10.454, 5.087], [1.917, 5.953, 7.545], [3.85, 1.557, 8.297], [6.113, 4.17, 6.046], [3.573, 1.74, 14.302], [5.652, 8.254, 11.135], [8.472, 6.208, 15.018], [4.059, 9.849, 9.695], [1.891, 1.73, 5.94], [5.171, 9.845, 7.226], [3.086, 0.408, 15.081], [8.015, 0.734, 6.756], [0.844, 2.901, 6.445], [6.898, 5.966, 14.491], [9.223, 9.119, 5.59], [2.683, 10.059, 7.372], [0.941, 3.118, 8.058], [0.062, 9.849, 9.048], [7.824, 9.133, 9.003], [2.395, 0.167, 5.885], [3.396, 4.4, 11.653], [5.575, 0.412, 11.696], [8.362, 2.306, 6.577], [8.987, 10.295, 9.025], [4.749, 7.971, 5.168], [0.517, 7.113, 5.707], [4.431, 6.442, 5.553], [8.358, 8.004, 10.039], [0.293, 8.938, 7.705], [9.39, 4.731, 11.88], [5.069, 9.499, 5.627], [3.086, 1.956, 12.755], [8.914, 4.541, 16.593], [10.398, 9.223, 18.205], [3.814, 9.204, 21.133], [4.931, 7.456, 21.422], [6.296, 0.453, 22.894], [10.234, 0.109, 16.384], [3.812, 5.709, 21.133], [4.929, 0.455, 21.419], [5.091, 1.818, 17.015], [8.346, 8.715, 18.276], [7.595, 9.198, 22.522], [3.814, 2.207, 21.131], [0.129, 7.431, 19.229], [9.064, 5.702, 21.133], [6.34, 2.199, 20.935], [8.739, 0.449, 22.944], [6.135, 6.911, 15.541], [10.084, 9.418, 14.778], [2.346, 9.203, 22.526], [0.774, 2.262, 18.707], [3.49, 3.957, 22.945], [2.104, 3.816, 18.205], [5.427, 8.831, 13.612], [8.739, 3.947, 22.943], [4.928, 3.958, 21.419], [8.744, 7.451, 22.95], [7.591, 2.198, 22.52], [6.596, 9.458, 18.866], [6.727, 4.373, 14.691], [5.386, 7.482, 19.22], [2.343, 2.205, 22.521], [1.233, 7.166, 16.254], [1.047, 3.955, 22.895], [9.065, 9.198, 21.133], [5.902, 5.694, 18.518], [4.884, 4.937, 16.95], [10.183, 7.45, 21.425], [10.179, 3.95, 21.42], [1.094, 9.194, 20.942], [7.594, 5.699, 22.522], [10.494, 5.629, 17.113], [7.675, 7.861, 16.427], [3.495, 7.457, 22.952], [3.032, 4.55, 16.567], [7.664, 5.985, 17.622], [0.06, 0.594, 13.761], [5.016, 0.384, 19.245], [6.342, 9.197, 20.938], [6.302, 7.451, 22.896], [6.132, 2.118, 18.741], [10.104, 2.731, 17.078], [6.297, 3.953, 22.894], [2.343, 5.706, 22.525], [7.667, 1.388, 15.112], [1.09, 2.199, 20.937], [10.298, 3.993, 19.362], [6.315, 2.686, 15.626], [6.341, 5.7, 20.937], [2.289, 1.135, 17.942], [1.092, 5.699, 20.94], [10.346, 0.486, 19.23], [2.492, 6.28, 17.674], [3.489, 0.456, 22.944], [9.063, 2.198, 21.13], [8.11, 9.072, 14.802], [1.052, 7.45, 22.901], [1.048, 0.455, 22.895], [6.016, 9.144, 17.009], [1.012, 5.586, 18.884], [7.536, 0.744, 18.619], [10.179, 0.449, 21.42], [1.95, 5.59, 15.168], [10.05, 6.192, 10.69], [0.405, 2.153, 14.983], [0.903, 7.942, 14.421], [0.169, 5.674, 13.394], [3.613, 10.381, 17.163], [5.81, 2.332, 11.607], [8.681, 1.206, 17.106], [5.335, 3.937, 19.348], [9.876, 8.071, 16.48], [6.813, 10.464, 13.569], [1.154, 3.61, 13.036], [1.792, 8.887, 17.285], [5.198, 1.775, 14.162], [8.432, 0.943, 10.792], [7.671, 2.483, 11.678], [9.721, 3.959, 14.838], [7.39, 3.232, 17.338]]}, "structure_after_r2SCAN": {"cell_angstrom": [10.5, 10.5, 28.0], "elements": "Si O O Si O O Si O O O O O O O O O O O Si Si O Si O O O O Si Si O O Si O O Si Si O Si O Si Si O O O O Si Si O O O O O O O Si Si O O O Si Si Si O O Si O O O Si O O O Si O Hf Hf O Hf O O O Hf O O Hf O O O O O O Hf Hf Hf O O O O Hf O Hf Hf O O Hf Hf O O Hf O Hf Hf O Hf O Hf O Hf O O O O O Hf O O Hf O O O Hf O O O O O O O O O O O Hf O Hf O Li Ce O Ce Ce Li Li O O Ce O O O Li O O O", "tags": "110110010111001001101111011001000100010100000111100100100011011010001010111222122112212221121211222211121221122221121111221122121121211221221112111111111111111111", "positions_angstrom": [[5.446, 9.824, 10.608], [3.4, 6.477, 9.723], [6.627, 9.704, 5.191], [8.701, 3.703, 11.0], [6.584, 6.604, 12.93], [6.718, 4.893, 7.385], [4.509, 2.993, 8.098], [5.866, 2.965, 8.997], [7.6, 8.615, 7.483], [9.809, 7.721, 12.461], [3.981, 6.841, 12.332], [6.59, 10.035, 9.481], [5.556, 5.339, 5.048], [1.045, 4.351, 5.709], [0.834, 0.756, 9.106], [8.348, 3.036, 8.048], [1.243, 9.675, 5.322], [7.779, 4.584, 9.923], [2.445, 3.171, 11.863], [0.204, 8.68, 6.098], [1.506, 6.093, 11.536], [9.3, 8.7, 11.304], [2.985, 2.774, 14.986], [0.19, 9.002, 10.404], [4.457, 6.346, 7.167], [8.542, 9.977, 11.93], [3.092, 5.987, 11.28], [7.862, 9.688, 6.268], [9.864, 2.401, 6.011], [1.963, 2.685, 10.412], [4.021, 10.445, 8.208], [7.293, 3.114, 5.6], [2.915, 6.08, 5.075], [0.731, 2.339, 9.466], [3.371, 5.82, 8.23], [4.822, 3.277, 6.519], [7.117, 3.914, 8.629], [9.853, 2.739, 10.222], [1.555, 5.878, 5.964], [5.374, 7.619, 12.573], [3.652, 4.265, 8.648], [3.831, 10.454, 5.087], [1.917, 5.953, 7.545], [3.85, 1.557, 8.297], [6.113, 4.17, 6.046], [3.828, 1.72, 14.045], [5.671, 8.321, 11.14], [8.753, 6.282, 14.655], [4.075, 9.897, 9.715], [1.891, 1.73, 5.94], [5.171, 9.845, 7.226], [3.624, 0.291, 14.75], [8.015, 0.734, 6.756], [0.844, 2.901, 6.445], [7.179, 5.94, 14.286], [9.223, 9.119, 5.59], [2.683, 10.059, 7.372], [0.941, 3.118, 8.058], [0.065, 9.856, 9.028], [7.823, 9.145, 9.007], [2.395, 0.167, 5.885], [3.479, 4.411, 11.599], [5.676, 0.426, 11.736], [8.362, 2.306, 6.577], [8.996, 10.295, 9.008], [4.749, 7.971, 5.168], [0.517, 7.113, 5.707], [4.431, 6.442, 5.553], [8.357, 8.031, 10.081], [0.293, 8.938, 7.705], [9.479, 4.903, 11.757], [5.069, 9.499, 5.627], [3.225, 1.91, 12.539], [9.551, 4.338, 16.794], [10.894, 9.205, 17.761], [4.222, 9.217, 20.678], [5.339, 7.468, 20.966], [6.704, 0.465, 22.439], [10.568, 0.001, 15.825], [4.22, 5.722, 20.678], [5.337, 0.467, 20.964], [5.503, 1.696, 16.612], [8.83, 8.741, 17.84], [8.002, 9.211, 22.067], [4.222, 2.219, 20.676], [0.607, 7.429, 18.774], [9.472, 5.714, 20.678], [6.748, 2.211, 20.48], [9.147, 0.461, 22.489], [6.512, 6.653, 15.643], [10.412, 9.212, 14.178], [2.754, 9.215, 22.071], [1.307, 2.178, 18.344], [3.898, 3.969, 22.49], [2.54, 3.797, 17.829], [5.442, 8.787, 13.683], [9.146, 3.96, 22.488], [5.336, 3.97, 20.964], [9.151, 7.463, 22.495], [7.999, 2.21, 22.065], [7.06, 9.465, 18.449], [7.031, 4.382, 14.108], [5.87, 7.449, 18.675], [2.751, 2.217, 22.066], [1.791, 7.2, 15.808], [1.455, 3.968, 22.44], [9.473, 9.211, 20.677], [6.282, 5.695, 17.811], [5.314, 4.491, 16.259], [10.591, 7.463, 20.97], [10.587, 3.962, 20.965], [1.502, 9.206, 20.487], [8.002, 5.712, 22.067], [11.086, 5.66, 16.687], [8.215, 7.775, 16.128], [3.903, 7.47, 22.497], [3.383, 4.433, 16.121], [8.224, 5.876, 17.429], [0.407, 0.425, 13.261], [5.431, 0.35, 18.83], [6.75, 9.209, 20.483], [6.71, 7.463, 22.44], [6.5, 2.125, 18.342], [10.525, 2.475, 16.809], [6.705, 3.966, 22.438], [2.751, 5.718, 22.07], [7.917, 1.403, 14.823], [1.498, 2.211, 20.482], [10.642, 4.082, 18.783], [6.631, 2.879, 15.305], [6.749, 5.713, 20.482], [2.771, 1.06, 17.648], [1.499, 5.711, 20.484], [10.783, 0.442, 18.793], [3.104, 6.23, 17.219], [3.897, 0.469, 22.489], [9.471, 2.21, 20.674], [8.394, 9.026, 14.569], [1.46, 7.462, 22.445], [1.456, 0.467, 22.44], [6.438, 9.225, 16.591], [1.58, 5.622, 18.456], [7.934, 0.763, 18.272], [10.587, 0.462, 20.965], [2.366, 5.52, 14.741], [10.376, 6.368, 10.631], [0.507, 1.958, 14.594], [1.448, 7.963, 14.026], [0.278, 5.562, 13.37], [4.148, 10.302, 16.821], [5.938, 2.364, 11.904], [9.01, 1.076, 16.734], [5.705, 4.012, 18.835], [10.371, 7.985, 16.019], [6.904, 10.385, 13.639], [1.208, 3.514, 12.851], [2.268, 8.874, 16.9], [5.418, 2.045, 13.857], [8.549, 1.079, 10.849], [7.803, 2.61, 11.705], [9.959, 3.947, 14.838], [7.761, 3.22, 17.019]]}, "run_times": ["melt and quench of 2 cells with the learned potential PET-MAD, 64 runs (162 atoms): 2,129 to 5,358 s each on 4 vCPUs (AMD EPYC, Intel Xeon).", "r²SCAN relaxation, 128 runs (162 atoms): 332 to 5,263 s each on 16 vCPUs (AMD EPYC, Intel Xeon).", "HSE06 single point, 4 runs (162 atoms): 456 to 1,578 s each on 16 vCPUs (AMD EPYC, Intel Xeon)."]}